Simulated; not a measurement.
{"material": "amorphous SiO₂/largely crystalline HfO₂ with an oxide layer of 75% Li and 25% Th", "family": "dipole layers between amorphous silica and largely crystalline hafnia", "design": {"dopant": "Th", "codopant": "Li", "share": 75}, "added_cations_1e14_per_cm2": {"Li": 5.44, "Th": 1.81}, "method": "Learned potentials made this structure. NEP89 quenched the two films, and PET-MAD relaxed them, and then, with every mass set to 25 u, melted the middle of the stack at 5000 K, held it at 3200 K for 4.5 ps, cooled it to 1400 K in 9 ps and then to 100 K, and relaxed it. r²SCAN at 500 eV (PAW, Γ point, dipole correction) then relaxed it for up to 12 steps, towards 0.12 eV/Å. Atoms tagged 0 stayed where the potentials put them, and those tagged 2 moved as one body. The undoped stacks' and crystalline oxides' values were calculated beforehand in the DFT code, with the same PAW files. A threshold shift is the vacuum step of a blank, which is the same stack with a layer of HfO₂, less this stack's.", "check_against_measurements": "This method missed its check: for six elements, differences between mean shifts were 0.32 V off, where 0.25 was allowed and predicting no change gives 0.44. That supports a large change's direction, and not its size. The other quantities are unchecked. No measured shift was compared for Li. No measured shift was compared for Th.", "limits": "There is no silicon channel, gate metal or fixed charge, and the layer was put at the interface by hand. The potentials have no explicit long-range electrostatics. PET-MAD's energies favour large dipoles more than r²SCAN's do, so it probably exaggerates differences between layers. The slab's free faces can set its gap. The melt's height is fixed by an assumed volume for each oxide, which the added thickness mostly repeats.", "note": "This is one small glass. Its step scatters from glass to glass by 0.6 to 1.2 V, depending on the layer, so only the mean of many is a prediction. A state's shares are as the DFT code divides it among the atoms, and another division would give other shares.", "zero_of_the_shifts": "The blank only adds HfO₂ to HfO₂, which should shift nothing, yet its vacuum step lies 0.26 ± 0.05 V from that of the stack with no layer, for an unknown cause. So the zero of these shifts is unsure by about that much, and those from the blank were mostly more negative than the measured ones.", "threshold_shift_of_all_cells_V": {"mean": -0.895, "standard_error": 0.072, "cells": 128, "mean_from_the_stack_with_no_layer": -0.631}, "r2SCAN": {"vacuum_step_hafnia_less_silica_eV": -0.655, "slab_gap_eV": 4.425, "highest_filled_state_shares": {"O": 0.95, "Si": 0.0, "Hf": 0.05, "Li": 0.0, "Th": 0.0}, "lowest_empty_state_shares": {"O": 0.58, "Si": 0.11, "Hf": 0.16, "Li": 0.04, "Th": 0.11}, "threshold_shift_V": -0.343, "largest_force_left_eV_per_angstrom": 0.105, "dopants": {"Li": {"effective_coordination_number": 3.25, "oxygen_bond_angstrom": 1.992, "share_of_its_oxygens_on_Si": 0.45, "share_of_its_oxygens_on_Hf": 0.65}, "Th": {"effective_coordination_number": 5.46, "oxygen_bond_angstrom": 2.33, "share_of_its_oxygens_on_Si": 0.33, "share_of_its_oxygens_on_Hf": 0.56}}, "Si_O_Si_bridges": 42, "oxygens_on_one_Si": 12, "O_O_bonds": 0}, "structure_from_the_learned_potentials": {"cell_angstrom": [10.5, 10.5, 28.0], "elements": "O O Si Si Si Si O Si O O O Si O O O O O O O O Si Si Si Si O O O O O O O Si O O O O O O Si O Si O O O Si Si Si Si O O Si Si Si O O O Si O O O O O O Si Si Si O O O O O O Hf O O O Hf O Hf O O Hf Hf O Hf O O O O Hf O Hf Hf O O O O O O O O O O O O O O O O Hf O O Hf Hf O Hf O O O O Hf Hf Hf O Hf Hf Hf Hf O O O O O O Hf O O O O Hf Hf O O Hf Li Li Li Li Li O O Th Th O O Li O O O", "tags": "010000111110011101010010010000100010011011011011111011111011000100110000112111222221222122211122112221212111111212222112121212211211222112112121111111111111111", "positions_angstrom": [[1.488, 1.186, 6.916], [4.302, 1.637, 10.023], [5.208, 3.607, 6.261], [2.001, 6.512, 8.481], [0.108, 1.765, 7.611], [2.524, 10.424, 6.691], [0.406, 1.176, 11.741], [6.881, 10.304, 12.109], [5.28, 3.142, 12.339], [6.515, 1.195, 11.4], [0.46, 4.171, 11.411], [10.142, 4.735, 7.911], [2.964, 9.984, 8.209], [9.542, 8.347, 13.159], [4.123, 9.709, 10.354], [7.979, 10.464, 13.29], [0.076, 7.246, 5.117], [10.404, 0.268, 14.255], [6.92, 10.474, 6.129], [5.483, 9.658, 12.655], [5.449, 0.636, 6.463], [6.545, 5.991, 6.402], [4.889, 6.081, 11.351], [3.738, 6.014, 6.126], [5.057, 3.62, 7.877], [6.315, 3.524, 9.961], [7.717, 6.801, 5.646], [5.443, 2.107, 5.784], [2.614, 6.814, 5.293], [1.752, 9.341, 5.759], [2.07, 7.013, 9.976], [5.653, 4.68, 8.94], [9.348, 0.839, 7.102], [1.266, 7.563, 7.485], [10.119, 9.636, 10.073], [9.539, 5.99, 7.09], [3.376, 6.123, 7.71], [5.126, 7.62, 11.052], [9.89, 6.744, 13.059], [9.103, 8.836, 6.232], [4.424, 8.894, 11.68], [0.491, 1.664, 9.168], [10.342, 3.314, 7.131], [8.673, 0.985, 10.02], [9.482, 4.698, 10.99], [9.23, 7.217, 6.046], [5.529, 2.374, 10.857], [9.191, 9.66, 14.049], [4.581, 5.339, 9.95], [8.509, 3.842, 12.054], [10.281, 0.828, 10.348], [4.172, 0.146, 9.088], [2.608, 7.023, 13.06], [9.386, 6.263, 11.546], [1.039, 6.79, 12.819], [1.976, 9.528, 15.608], [1.072, 0.337, 15.445], [7.96, 9.428, 8.326], [3.079, 8.493, 12.492], [7.5, 9.311, 10.953], [6.523, 4.466, 5.835], [3.907, 4.44, 5.698], [3.986, 0.092, 5.943], [8.466, 9.868, 9.795], [1.427, 7.761, 5.869], [8.323, 10.082, 6.9], [6.266, 5.676, 12.043], [3.495, 5.881, 12.224], [5.176, 6.732, 5.935], [1.083, 5.178, 8.521], [6.45, 5.825, 8.053], [5.37, 0.556, 8.082], [7.432, 1.703, 18.678], [7.884, 8.341, 17.87], [7.49, 4.246, 21.061], [2.308, 7.891, 19.019], [5.815, 9.413, 17.506], [10.363, 3.283, 15.457], [7.491, 8.027, 22.44], [0.495, 6.78, 20.858], [3.99, 4.252, 21.07], [5.741, 5.362, 21.344], [3.988, 8.03, 22.445], [9.214, 5.901, 19.209], [5.741, 0.118, 21.352], [0.49, 4.251, 21.07], [9.24, 1.481, 22.832], [5.629, 2.722, 18.065], [2.239, 1.486, 22.84], [3.99, 2.782, 22.464], [5.74, 1.483, 22.83], [0.61, 6.605, 18.719], [7.327, 6.628, 18.765], [3.019, 6.907, 14.593], [2.24, 9.178, 22.877], [2.24, 3.93, 22.883], [2.528, 2.658, 17.966], [0.411, 0.479, 16.948], [9.237, 3.926, 22.882], [0.493, 9.505, 21.06], [3.983, 1.532, 20.877], [5.646, 7.976, 18.888], [2.239, 6.735, 22.823], [4.117, 0.163, 17.199], [7.489, 1.528, 20.875], [8.345, 3.219, 17.707], [4.327, 3.093, 15.572], [5.704, 5.478, 19.258], [7.337, 5.715, 16.89], [4.719, 6.908, 15.556], [7.358, 0.35, 17.187], [3.978, 6.781, 20.86], [9.23, 9.792, 17.481], [0.492, 8.028, 22.445], [5.742, 9.174, 22.872], [2.24, 0.124, 21.358], [7.49, 9.501, 21.054], [2.27, 5.437, 19.157], [6.048, 8.369, 15.758], [3.989, 9.505, 21.06], [2.243, 9.35, 17.65], [0.49, 2.781, 22.464], [3.984, 1.539, 18.719], [9.242, 6.731, 22.812], [9.047, 4.494, 16.321], [9.24, 5.362, 21.344], [2.24, 5.368, 21.349], [3.976, 6.68, 18.759], [5.764, 0.36, 19.237], [5.743, 3.928, 22.883], [5.583, 5.321, 14.604], [2.348, 0.236, 19.17], [5.738, 6.734, 22.81], [0.492, 1.533, 20.877], [7.49, 2.779, 22.46], [1.941, 1.634, 15.023], [9.121, 0.472, 19.147], [9.239, 9.171, 22.87], [0.299, 5.391, 17.056], [6.822, 4.215, 13.202], [9.242, 0.118, 21.353], [3.853, 8.057, 17.117], [7.489, 6.774, 20.856], [5.839, 4.026, 16.449], [3.795, 1.22, 15.533], [0.822, 8.188, 10.612], [7.814, 7.632, 15.916], [3.924, 3.823, 13.662], [1.893, 5.321, 10.91], [8.884, 9.174, 15.533], [0.243, 8.435, 17.823], [2.125, 3.898, 16.219], [0.369, 2.825, 13.302], [7.424, 3.626, 15.105], [2.065, 4.014, 13.948], [0.761, 1.469, 18.901], [9.315, 5.825, 14.254], [9.26, 4.567, 9.35], [4.316, 5.477, 16.969]]}, "structure_after_r2SCAN": {"cell_angstrom": [10.5, 10.5, 28.0], "elements": "O O Si Si Si Si O Si O O O Si O O O O O O O O Si Si Si Si O O O O O O O Si O O O O O O Si O Si O O O Si Si Si Si O O Si Si Si O O O Si O O O O O O Si Si Si O O O O O O Hf O O O Hf O Hf O O Hf Hf O Hf O O O O Hf O Hf Hf O O O O O O O O O O O O O O O O Hf O O Hf Hf O Hf O O O O Hf Hf Hf O Hf Hf Hf Hf O O O O O O Hf O O O O Hf Hf O O Hf Li Li Li Li Li O O Th Th O O Li O O O", "tags": "010000111110011101010010010000100010011011011011111011111011000100110000112111222221222122211122112221212111111212222112121212211211222112112121111111111111111", "positions_angstrom": [[1.488, 1.186, 6.916], [4.231, 1.591, 10.017], [5.208, 3.607, 6.261], [2.001, 6.512, 8.481], [0.108, 1.765, 7.611], [2.524, 10.424, 6.691], [0.717, 0.842, 11.614], [6.812, 10.235, 12.002], [5.324, 2.949, 12.298], [6.52, 1.079, 11.176], [0.497, 4.025, 11.279], [10.142, 4.735, 7.911], [2.964, 9.984, 8.209], [9.535, 8.334, 12.774], [4.231, 9.579, 10.248], [7.894, 10.381, 13.198], [0.076, 7.246, 5.117], [10.332, 0.098, 14.082], [6.92, 10.474, 6.129], [5.373, 9.731, 12.602], [5.449, 0.636, 6.463], [6.545, 5.991, 6.402], [4.891, 6.007, 11.378], [3.738, 6.014, 6.126], [5.057, 3.62, 7.877], [6.289, 3.486, 9.935], [7.717, 6.801, 5.646], [5.443, 2.107, 5.784], [2.614, 6.814, 5.293], [1.752, 9.341, 5.759], [2.075, 6.994, 9.977], [5.653, 4.68, 8.94], [9.348, 0.839, 7.102], [1.266, 7.563, 7.485], [10.15, 9.463, 9.936], [9.539, 5.99, 7.09], [3.376, 6.123, 7.71], [5.183, 7.56, 11.278], [9.783, 6.706, 12.854], [9.103, 8.836, 6.232], [4.366, 8.86, 11.658], [0.488, 1.6, 9.155], [10.342, 3.314, 7.131], [8.79, 0.85, 10.166], [9.508, 4.554, 10.906], [9.23, 7.217, 6.046], [5.524, 2.295, 10.788], [9.129, 9.508, 13.829], [4.594, 5.373, 9.924], [8.566, 3.687, 11.964], [10.414, 0.616, 10.29], [4.172, 0.146, 9.088], [2.53, 6.949, 12.95], [9.399, 6.137, 11.354], [0.96, 6.675, 12.757], [1.871, 9.206, 15.365], [1.001, 0.048, 15.268], [7.96, 9.428, 8.326], [2.97, 8.44, 12.38], [7.458, 9.199, 10.9], [6.523, 4.466, 5.835], [3.907, 4.44, 5.698], [3.986, 0.092, 5.943], [8.49, 9.772, 9.807], [1.427, 7.761, 5.869], [8.323, 10.082, 6.9], [6.25, 5.49, 12.016], [3.436, 5.812, 12.134], [5.176, 6.732, 5.935], [1.083, 5.178, 8.521], [6.45, 5.825, 8.053], [5.37, 0.556, 8.082], [7.421, 1.149, 18.475], [7.868, 7.864, 17.611], [7.453, 3.7, 20.8], [2.273, 7.418, 18.763], [5.82, 8.936, 17.255], [10.316, 3.015, 15.167], [7.454, 7.48, 22.179], [0.458, 6.234, 20.597], [3.953, 3.705, 20.809], [5.704, 4.816, 21.083], [3.952, 7.483, 22.185], [9.179, 5.385, 18.926], [5.704, -0.428, 21.092], [0.454, 3.704, 20.809], [9.203, 0.935, 22.572], [5.659, 2.227, 17.869], [2.202, 0.939, 22.579], [3.953, 2.235, 22.203], [5.704, 0.937, 22.569], [0.579, 6.157, 18.481], [7.296, 6.175, 18.526], [2.988, 6.78, 14.457], [2.204, 8.632, 22.616], [2.203, 3.384, 22.622], [2.51, 2.175, 17.789], [0.319, 0.13, 16.756], [9.2, 3.38, 22.621], [0.456, 8.958, 20.799], [3.946, 0.986, 20.616], [5.628, 7.488, 18.646], [2.202, 6.189, 22.562], [4.118, -0.282, 16.916], [7.452, 0.982, 20.614], [8.499, 2.635, 17.642], [4.312, 2.647, 15.426], [5.665, 4.977, 18.978], [7.316, 5.187, 16.722], [4.679, 6.517, 15.353], [7.331, -0.125, 16.931], [3.941, 6.234, 20.599], [9.206, 9.301, 17.215], [0.455, 7.482, 22.184], [5.706, 8.628, 22.611], [2.204, -0.422, 21.097], [7.454, 8.954, 20.793], [2.229, 4.952, 18.878], [6.062, 7.89, 15.499], [3.952, 8.959, 20.799], [2.228, 8.883, 17.381], [0.453, 2.235, 22.204], [3.977, 1.038, 18.461], [9.205, 6.185, 22.551], [9.008, 3.975, 16.33], [9.203, 4.815, 21.083], [2.203, 4.822, 21.088], [3.942, 6.215, 18.525], [5.734, -0.177, 18.984], [5.706, 3.381, 22.622], [5.523, 4.904, 14.472], [2.342, -0.278, 18.902], [5.702, 6.188, 22.55], [0.455, 0.987, 20.616], [7.453, 2.233, 22.2], [1.912, 1.324, 14.88], [9.064, -0.108, 18.924], [9.202, 8.625, 22.609], [0.296, 4.957, 16.845], [6.888, 4.02, 13.139], [9.205, -0.428, 21.092], [3.864, 7.64, 16.912], [7.452, 6.228, 20.595], [5.771, 3.599, 16.324], [3.776, 0.81, 15.284], [0.806, 8.105, 10.692], [7.925, 7.095, 15.348], [4.027, 3.49, 13.653], [1.9, 5.233, 10.818], [8.875, 8.822, 15.24], [0.236, 7.972, 17.53], [2.115, 3.517, 16.107], [0.503, 2.574, 13.098], [7.408, 3.241, 15.008], [2.16, 3.739, 13.857], [0.789, 1.011, 18.628], [9.006, 5.935, 14.024], [9.232, 4.465, 9.281], [4.212, 5.038, 16.741]]}, "run_times": ["melt and quench of 2 cells with the learned potential PET-MAD, 64 runs (159 atoms): 2,558 to 6,768 s each on 4 vCPUs (AMD EPYC, Intel Xeon).", "r²SCAN relaxation, 128 runs (159 atoms): 116 to 1,027 s each on 16 vCPUs (AMD EPYC, Intel Xeon).", "HSE06 single point, 4 runs (159 atoms): 545 to 753 s each on 16 vCPUs (Intel Xeon)."]}